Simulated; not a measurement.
{"series": "Ions by the loss of L from BCl3L (L neutral), in the gas", "what_changes": "the ligand L", "about": "These values are gathered from the members' own records, and the series may have further members that aren't given here. A pair of members is compared in the methods that have both. The methods disagree on it if two put it in opposite orders, each by more than any stated margin, and it's otherwise too close to tell if one is within that margin. Signs are counted likewise. A percentage is null where the mean size is within the margin. Agreement between methods doesn't show that they're right.", "quantities": [{"quantity": "the threshold at 0 K of dissociative ionisation, in eV", "methods_and_checks": ["A threshold is the least energy that an electron has to bring for the parts at rest, with no barrier or resonance calculated, and a negative one means that the step gives out energy. Single points in PySCF, in a triple-zeta basis with diffuse functions (quadruple zeta for CCSD(T)), on ωB97X-D3(BJ) structures, with a shared spin–orbit shift and, unless the value is vertical, zero-point energy. A member may never have been made. Each ion has the lowest form that any start reached. Other isomers weren't searched for, and may lie lower. The check that follows covers only the members that are marked as within it. On 16 measured thresholds of dissociative ionisation (of halomethanes, three hydrides and three carbonyls), ωB97M-V is off by a mean of 0.25 eV (2.1%), which passes the limit of 3% that was set beforehand, as do its trends."], "members": [{"member": "e⁻ + BCl3(PH3) → BCl3⁺ + PH3 + 2 e⁻ (L = PH3, phosphine)", "ωB97M-V": 11.58, "PBE0-D3(BJ)": 11.57, "r²SCAN-D4": 11.37, "B2GP-PLYP-D3(BJ)": 11.67, "CCSD(T)": 11.75}, {"member": "e⁻ + BCl3(PMe3) → BCl3⁺ + PMe3 + 2 e⁻ (L = PMe3, trimethylphosphine)", "ωB97M-V": 12.66, "PBE0-D3(BJ)": 12.64, "r²SCAN-D4": 12.44, "B2GP-PLYP-D3(BJ)": 12.73, "CCSD(T)": 12.81}, {"member": "e⁻ + BCl3(AsH3) → BCl3⁺ + AsH3 + 2 e⁻ (L = AsH3, arsine)", "ωB97M-V": 11.33, "PBE0-D3(BJ)": 11.29, "r²SCAN-D4": 11.07, "B2GP-PLYP-D3(BJ)": 11.4, "CCSD(T)": 11.47}, {"member": "e⁻ + BCl3(NH3) → BCl3⁺ + NH3 + 2 e⁻ (L = NH3, ammine)", "ωB97M-V": 12.4, "PBE0-D3(BJ)": 12.27, "r²SCAN-D4": 12.09, "B2GP-PLYP-D3(BJ)": 12.37, "CCSD(T)": 12.54}, {"member": "e⁻ + BCl3(NHMe2) → BCl3⁺ + HNMe2 + 2 e⁻ (L = NHMe2, dimethylamine)", "ωB97M-V": 12.78, "PBE0-D3(BJ)": 12.6, "r²SCAN-D4": 12.43, "B2GP-PLYP-D3(BJ)": 12.76, "CCSD(T)": 12.97}, {"member": "e⁻ + BCl3(NMe3) → BCl3⁺ + NMe3 + 2 e⁻ (L = NMe3, trimethylamine)", "ωB97M-V": 12.75, "PBE0-D3(BJ)": 12.53, "r²SCAN-D4": 12.36, "B2GP-PLYP-D3(BJ)": 12.74, "CCSD(T)": 12.96}, {"member": "e⁻ + BCl3(py) → BCl3⁺ + pyridine + 2 e⁻ (L = py, pyridine)", "ωB97M-V": 12.54, "PBE0-D3(BJ)": 12.4, "r²SCAN-D4": 12.24, "B2GP-PLYP-D3(BJ)": 12.55, "CCSD(T)": 12.72}, {"member": "e⁻ + BCl3(NCMe) → BCl3⁺ + MeCN + 2 e⁻ (L = NCMe, acetonitrile)", "ωB97M-V": 11.72, "PBE0-D3(BJ)": 11.63, "r²SCAN-D4": 11.48, "B2GP-PLYP-D3(BJ)": 11.73, "CCSD(T)": 11.85}, {"member": "e⁻ + BCl3(OH2) → BCl3⁺ + H2O + 2 e⁻ (L = OH2, aqua)", "ωB97M-V": 11.65, "PBE0-D3(BJ)": 11.46, "r²SCAN-D4": 11.34, "B2GP-PLYP-D3(BJ)": 11.57, "CCSD(T)": 11.74}, {"member": "e⁻ + BCl3(OMe2) → BCl3⁺ + Me2O + 2 e⁻ (L = OMe2, dimethyl ether)", "ωB97M-V": 11.96, "PBE0-D3(BJ)": 11.71, "r²SCAN-D4": 11.6, "B2GP-PLYP-D3(BJ)": 11.92, "CCSD(T)": 12.12}, {"member": "e⁻ + BCl3(thf) → BCl3⁺ + THF + 2 e⁻ (L = thf, tetrahydrofuran)", "ωB97M-V": 12.19, "PBE0-D3(BJ)": 11.94, "r²SCAN-D4": 11.82, "B2GP-PLYP-D3(BJ)": 12.16, "CCSD(T)": 12.34}, {"member": "e⁻ + BCl3(SMe2) → BCl3⁺ + Me2S + 2 e⁻ (L = SMe2, dimethyl sulfide)", "ωB97M-V": 12.06, "PBE0-D3(BJ)": 11.98, "r²SCAN-D4": 11.81, "B2GP-PLYP-D3(BJ)": 12.08, "CCSD(T)": 12.2}], "agreement": {"margin": 0.05, "all methods": {"on_each_member's_sign": {"agree": 12, "disagree": 0}, "on_each_pair's_order": {"agree": 61, "disagree": 2, "too_close_to_tell": 3}}, "PBE0-D3(BJ) against ωB97M-V": {"on_each_member's_sign": {"agree": 12, "disagree": 0}, "on_each_pair's_order": {"agree": 61, "disagree": 2, "too_close_to_tell": 3}, "mean_difference": -0.133, "mean_absolute_difference_as_percent_of_the_mean_size": 1.1, "mean_absolute_difference_in_changes_between_members_as_percent_of_their_mean_size": 17.4}, "r²SCAN-D4 against ωB97M-V": {"on_each_member's_sign": {"agree": 12, "disagree": 0}, "on_each_pair's_order": {"agree": 61, "disagree": 1, "too_close_to_tell": 4}, "mean_difference": -0.298, "mean_absolute_difference_as_percent_of_the_mean_size": 2.5, "mean_absolute_difference_in_changes_between_members_as_percent_of_their_mean_size": 12.4}, "B2GP-PLYP-D3(BJ) against ωB97M-V": {"on_each_member's_sign": {"agree": 12, "disagree": 0}, "on_each_pair's_order": {"agree": 62, "disagree": 1, "too_close_to_tell": 3}, "mean_difference": 0.005, "mean_absolute_difference_as_percent_of_the_mean_size": 0.3, "mean_absolute_difference_in_changes_between_members_as_percent_of_their_mean_size": 10.0}, "CCSD(T) against ωB97M-V": {"on_each_member's_sign": {"agree": 12, "disagree": 0}, "on_each_pair's_order": {"agree": 64, "disagree": 0, "too_close_to_tell": 2}, "mean_difference": 0.154, "mean_absolute_difference_as_percent_of_the_mean_size": 1.3, "mean_absolute_difference_in_changes_between_members_as_percent_of_their_mean_size": 6.0}}}, {"quantity": "the threshold at 0 K of dissociative attachment, with the electron on what remains, in eV", "methods_and_checks": ["A threshold is the least energy that an electron has to bring for the parts at rest, with no barrier or resonance calculated, and a negative one means that the step gives out energy. Single points in PySCF, in a triple-zeta basis with diffuse functions (quadruple zeta for CCSD(T)), on ωB97X-D3(BJ) structures, with a shared spin–orbit shift and, unless the value is vertical, zero-point energy. A member may never have been made. Each ion has the lowest form that any start reached. Other isomers weren't searched for, and may lie lower. Thresholds of attachment aren't checked against measurements."], "members": [{"member": "e⁻ + BCl3(PH3) → BCl3⁻ + PH3 (L = PH3, phosphine)", "ωB97M-V": -0.24, "PBE0-D3(BJ)": -0.25, "r²SCAN-D4": -0.42, "B2GP-PLYP-D3(BJ)": -0.2, "CCSD(T)": -0.29}, {"member": "e⁻ + BCl3(PMe3) → BCl3⁻ + PMe3 (L = PMe3, trimethylphosphine)", "ωB97M-V": 0.84, "PBE0-D3(BJ)": 0.82, "r²SCAN-D4": 0.65, "B2GP-PLYP-D3(BJ)": 0.87, "CCSD(T)": 0.77}, {"member": "e⁻ + BCl3(AsH3) → BCl3⁻ + AsH3 (L = AsH3, arsine)", "ωB97M-V": -0.49, "PBE0-D3(BJ)": -0.53, "r²SCAN-D4": -0.72, "B2GP-PLYP-D3(BJ)": -0.46, "CCSD(T)": -0.57}, {"member": "e⁻ + BCl3(NH3) → BCl3⁻ + NH3 (L = NH3, ammine)", "ωB97M-V": 0.58, "PBE0-D3(BJ)": 0.45, "r²SCAN-D4": 0.3, "B2GP-PLYP-D3(BJ)": 0.5, "CCSD(T)": 0.49}, {"member": "e⁻ + BCl3(NHMe2) → BCl3⁻ + HNMe2 (L = NHMe2, dimethylamine)", "ωB97M-V": 0.96, "PBE0-D3(BJ)": 0.78, "r²SCAN-D4": 0.64, "B2GP-PLYP-D3(BJ)": 0.9, "CCSD(T)": 0.93}, {"member": "e⁻ + BCl3(NMe3) → BCl3⁻ + NMe3 (L = NMe3, trimethylamine)", "ωB97M-V": 0.93, "PBE0-D3(BJ)": 0.71, "r²SCAN-D4": 0.57, "B2GP-PLYP-D3(BJ)": 0.87, "CCSD(T)": 0.92}, {"member": "e⁻ + BCl3(py) → BCl3⁻ + pyridine (L = py, pyridine)", "ωB97M-V": 0.72, "PBE0-D3(BJ)": 0.58, "r²SCAN-D4": 0.45, "B2GP-PLYP-D3(BJ)": 0.68, "CCSD(T)": 0.68}, {"member": "e⁻ + BCl3(NCMe) → BCl3⁻ + MeCN (L = NCMe, acetonitrile)", "ωB97M-V": -0.1, "PBE0-D3(BJ)": -0.19, "r²SCAN-D4": -0.31, "B2GP-PLYP-D3(BJ)": -0.14, "CCSD(T)": -0.19}, {"member": "e⁻ + BCl3(OH2) → BCl3⁻ + H2O (L = OH2, aqua)", "ωB97M-V": -0.17, "PBE0-D3(BJ)": -0.36, "r²SCAN-D4": -0.45, "B2GP-PLYP-D3(BJ)": -0.3, "CCSD(T)": -0.31}, {"member": "e⁻ + BCl3(OMe2) → BCl3⁻ + Me2O (L = OMe2, dimethyl ether)", "ωB97M-V": 0.14, "PBE0-D3(BJ)": -0.11, "r²SCAN-D4": -0.2, "B2GP-PLYP-D3(BJ)": 0.05, "CCSD(T)": 0.08}, {"member": "e⁻ + BCl3(thf) → BCl3⁻ + THF (L = thf, tetrahydrofuran)", "ωB97M-V": 0.37, "PBE0-D3(BJ)": 0.12, "r²SCAN-D4": 0.03, "B2GP-PLYP-D3(BJ)": 0.3, "CCSD(T)": 0.3}, {"member": "e⁻ + BCl3(SMe2) → BCl3⁻ + Me2S (L = SMe2, dimethyl sulfide)", "ωB97M-V": 0.24, "PBE0-D3(BJ)": 0.16, "r²SCAN-D4": 0.02, "B2GP-PLYP-D3(BJ)": 0.21, "CCSD(T)": 0.16}], "agreement": {"margin": 0.05, "all methods": {"on_each_member's_sign": {"agree": 9, "disagree": 1, "too_close_to_tell": 2}, "on_each_pair's_order": {"agree": 61, "disagree": 2, "too_close_to_tell": 3}}, "PBE0-D3(BJ) against ωB97M-V": {"on_each_member's_sign": {"agree": 11, "disagree": 1}, "on_each_pair's_order": {"agree": 61, "disagree": 2, "too_close_to_tell": 3}, "mean_difference": -0.133, "mean_absolute_difference_as_percent_of_the_mean_size": 27.7, "mean_absolute_difference_in_changes_between_members_as_percent_of_their_mean_size": 17.4}, "r²SCAN-D4 against ωB97M-V": {"on_each_member's_sign": {"agree": 9, "disagree": 1, "too_close_to_tell": 2}, "on_each_pair's_order": {"agree": 61, "disagree": 1, "too_close_to_tell": 4}, "mean_difference": -0.268, "mean_absolute_difference_as_percent_of_the_mean_size": 55.7, "mean_absolute_difference_in_changes_between_members_as_percent_of_their_mean_size": 12.5}, "B2GP-PLYP-D3(BJ) against ωB97M-V": {"on_each_member's_sign": {"agree": 11, "disagree": 0, "too_close_to_tell": 1}, "on_each_pair's_order": {"agree": 62, "disagree": 1, "too_close_to_tell": 3}, "mean_difference": -0.0417, "mean_absolute_difference_as_percent_of_the_mean_size": 12.1, "mean_absolute_difference_in_changes_between_members_as_percent_of_their_mean_size": 10.2}, "CCSD(T) against ωB97M-V": {"on_each_member's_sign": {"agree": 12, "disagree": 0}, "on_each_pair's_order": {"agree": 64, "disagree": 0, "too_close_to_tell": 2}, "mean_difference": -0.0675, "mean_absolute_difference_as_percent_of_the_mean_size": 14.0, "mean_absolute_difference_in_changes_between_members_as_percent_of_their_mean_size": 6.5}}}]}